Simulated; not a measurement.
{"formula": "Li6PS5I", "space_group": "Cc", "property": "piezoelectric response", "method": {"name": "r²SCAN, from the Berry phases and stresses of strained cells, the Born charges and the vibrations at Γ, at 0 K", "program": "dft", "known_error": "In our tests of r²SCAN on three crystals like wurtzite, d₃₃ was 2 to 20% from the measured one, and a soft crystal's coefficients, or those whose electrons' and atoms' parts largely cancel, can be much further off."}, "notes": ["The coefficients are the independent ones of one domain, in Voigt's notation, with x along a and y in the plane of a and b. e is for a held strain, and d for a free crystal. Both change sign in the inverted crystal.", "The values leave out spin–orbit coupling.", "The remaining notes are on the crystal's structure and ground state.", "The gap in r²SCAN is typically 20 to 30% too narrow, by our tests."], "caution": "The crystal's structure or ground state is in some doubt; see the notes after the results.", "structure": {"cell": {"a": 12.497, "b": 7.227, "c": 12.294, "beta": 109.38}, "sites": [["Li", "4a", 0.0223, -0.0108, 0.001], ["Li", "4a", 0, 0.4906, 0.5], ["Li", "4a", 0.194, 0.0618, 0.2673], ["Li", "4a", 0.1922, 0.4533, 0.2646], ["Li", "4a", 0.2048, 0.3162, 0.0106], ["Li", "4a", 0.4194, 0.2504, 0.6729], ["P", "4a", 0.4572, 0.2546, 0.2397], ["S", "4a", 0.0841, 0.2554, 0.1168], ["S", "4a", 0.1314, 0.2433, 0.8025], ["S", "4a", 0.3973, 0.0197, 0.2933], ["S", "4a", 0.3981, 0.4864, 0.2972], ["S", "4a", 0.405, 0.2591, 0.063], ["I", "4a", 0.2015, 0.266, 0.4827]], "relaxed_in": "r²SCAN", "starting_structure": "a calculated one from the Materials Project"}, "values": {"largest_longitudinal_e_C_per_m2": 0.33, "largest_longitudinal_d_pC_per_N": 10.7, "largest_shear_d_pC_per_N": 19.1, "size_of_hydrostatic_d_pC_per_N": 1.1, "largest_longitudinal_g_mV_m_per_N": 140, "largest_thickness_coupling_k2_percent": 3.0, "largest_shear_thickness_coupling_k2_percent": 6.8, "largest_clamped_film_e31f_C_per_m2": 0.33, "largest_harvesting_figure_GPa": 1.5, "e_C_per_m2": {"e11": 0.24, "e12": -0.21, "e13": -0.07, "e15": 0.11, "e24": 0.18, "e26": -0.23, "e31": 0.06, "e32": 0.17, "e33": -0.27, "e35": -0.08}, "d_pC_per_N": {"d11": 8.4, "d12": -6.7, "d13": -2.5, "d15": 7.9, "d24": 10.5, "d26": -16.0, "d31": 2.1, "d32": 5.5, "d33": -8.3, "d35": -5.5}, "elastic_constants_GPa": {"C11": 49.8, "C12": 20.0, "C13": 18.9, "C22": 50.0, "C23": 16.8, "C33": 48.1, "C44": 15.0, "C55": 14.3, "C66": 14.0, "C15": 0.7, "C25": 0.4, "C35": 0.6, "C46": -1.1}}, "ground_state": {"method": "r²SCAN", "program": "dft", "energy_above_hull_meV_per_atom": 0, "magnetic_order": "none"}, "notes_on_the_results": {"notes": ["The longitudinal e is largest in size along (x, y, z) = (−0.44, 0.82, 0.37), at +0.33 C/m². Of that, −0.22 comes from the electrons with the atoms held, and +0.55 from the atoms' shifts.", "A plate's most nearly longitudinal thickness vibration has a coupling k² of up to 3.0%, with the plate's normal along (x, y, z) = (−0.45, 0.81, 0.38). Along it, the static permittivity with the cell held is 8.0, and the stiffness against stretching is 49 GPa. A shear thickness vibration's k² is up to 6.8%, with the normal along b. Its motion is along (x, y, z) = (−0.64, 0.00, 0.77), with an e of 0.28 C/m² in size and a stiffness at zero field of 15.7 GPa. The static permittivity along that normal is 8.1.", "In a film that its substrate holds in the plane, the transverse coefficient e₃₁,f, which is the charge on its faces for a stretch in the plane, is up to 0.33 C/m² in size, with the film's normal along (x, y, z) = (−0.47, 0.86, 0.21). With that normal, e₃₁,f is −0.33 C/m² for a stretch along (x, y, z) = (0.87, 0.49, −0.03), against −0.19 for one across that. Of the −0.33, +0.21 comes from the electrons with the atoms held, and −0.54 from the atoms' shifts. The harvesting figure e₃₁,f²/ε is up to 1.5 GPa, with the normal along (x, y, z) = (−0.48, 0.85, 0.21), where the film's relative permittivity is 8.3.", "In size, the largest longitudinal d is 10.7 pC/N, along (x, y, z) = (−0.45, 0.81, 0.37). The largest voltage coefficient g of a plate with electrodes on its faces, which is d over the free crystal's permittivity, both along its normal, is 140 mV m/N, along (x, y, z) = (−0.45, 0.81, 0.37). The largest shear coefficient of any cut is 19.1 pC/N in size, with the field along b, and the shear in a plane that contains the field. The hydrostatic coefficient, which is the polarisation that an equal pressure on all sides gives, is 1.1 pC/N in size.", "The remaining notes are on the crystal's structure and ground state.", "The competing phase LiI in space group P6_3mc has its ions in tetrahedra, and isn't the usual form, which is rock salt.", "Learned potentials relaxed some other structures of this formula and put them higher, and DFT didn't calculate them, so one may still be lower."]}, "run_times": {"this_property": ["r²SCAN DFPT Γ-point phonons, permittivity and Born charges with their ground state (26 atoms, 30 k-points, further k-points of its own for the field's response): 76 s on 16 vCPUs (AMD EPYC).", "r²SCAN single point with Berry-phase polarisation, 5 runs (26 atoms, 32 k-points): 42 to 44 s each on 4 vCPUs (Intel Xeon), summing to 3.5 min.", "r²SCAN single point with Berry-phase polarisation, 4 runs (26 atoms, 32 k-points): 13 to 23 s each on 16 vCPUs (Intel Xeon), summing to 65 s.", "Together these used 52 vCPU-minutes."]}}